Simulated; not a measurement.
{"formula": "Cs3Rb5H8", "space_group": "R-3m", "property": "spin–orbit splittings at the band edges", "method": {"name": "r²SCAN with spin–orbit coupling", "program": "dft", "known_error": "In our tests on 11 semiconductors with no atom heavier than tellurium, r²SCAN's split-off energies were typically 5% under the measured ones (in Carrier and Wei, arXiv:cond-mat/0403409), while its gaps are usually too narrow, and its spin splittings have had only one test against measurement (Sakano et al., arXiv:1205.3005)."}, "notes": ["The bands, and so the gap, were made self-consistent with spin–orbit coupling, with no atom moved.", "The crystal has an inversion, which with time reversal keeps every level twofold, so no band's spins are split.", "The remaining notes are on the crystal's structure and ground state.", "The gap in r²SCAN+rVV10 is typically 20 to 30% too narrow, by our tests."], "structure": {"cell": {"a": 8.58, "c": 21.137}, "sites": [["Cs", "9d", 0.5, 0, 0.5], ["Rb", "3a", 0, 0, 0], ["Rb", "3b", 0, 0, 0.5], ["Rb", "9e", 0.5, 0, 0], ["H", "6c", 0, 0, 0.2555], ["H", "18h", 0.1631, 0.8369, 0.5869]], "relaxed_in": "r²SCAN+rVV10", "starting_structure": "a calculated one from the Alexandria database"}, "values": {"r²SCAN_gap_without_the_coupling_eV": 2.59, "r²SCAN_gap_with_the_coupling_eV": 2.59, "valence_top_at": "Γ", "conduction_bottom_at": "Γ", "valence_spin_splitting_meV": 0, "valence_spin_splitting_coefficient_α_eV_Å": 0, "conduction_spin_splitting_meV": 0, "conduction_spin_splitting_coefficient_α_eV_Å": 0}, "ground_state": {"method": "r²SCAN+rVV10", "program": "dft", "energy_above_hull_meV_per_atom": 8, "magnetic_order": "none"}, "notes_on_the_results": {"notes": ["Without the coupling, neither edge is a threefold level that lies clear of the other bands, so no split-off energy is given."]}, "run_times": {"this_property": ["r²SCAN single point, 2 runs (16 atoms): 6 s (3×3×3 k-mesh) and 10 s (108 k-points) on 4 vCPUs (AMD EPYC).", "r²SCAN single point with band energies (16 atoms, 3×3×3 k-mesh, bands at 35 k-points): 7 s on 16 vCPUs (Intel Xeon).", "r²SCAN single point with band energies (16 atoms, 3×3×3 k-mesh, bands at 3 k-points): 6 s on 4 vCPUs (AMD EPYC).", "r²SCAN+SOC single point with band energies (16 atoms, 3×3×3 k-mesh, with a search for the band edges over many further k-points): 17 s on 16 vCPUs (Intel Xeon).", "Together these used 7.9 vCPU-minutes."]}}